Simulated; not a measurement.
{"property": "adsorption energy", "adsorbate": "iPrOH", "adsorbate_name": "isopropanol", "adsorbate_formula": "C3H8O", "surface": "bare hexagonal La₂O₃(0001)", "series": ["Adsorption of water and the alcohols, ROH, on bare hexagonal La₂O₃(0001), changing the group R", "Adsorption of iPrOH on bare oxides, changing the oxide"], "definition": "The energy of the slab with one adsorbate, less those of the relaxed clean slab and the free adsorbate, so that a negative one means binding. It has no zero-point, thermal or spin–orbit term.", "method": "Plane-wave PAW DFT, with a dipole correction and Gaussian smearing of 0.01 eV, extrapolated to none. r²SCAN+rVV10 relaxed the slabs at a cutoff of 570 eV with the Γ point. rev-vdW-DF2, RPBE-D3, HSE06-D3 and ωB97M-V are self-consistent single points on those structures, at 510 eV (570 for ωB97M-V). D3 is the dftd3 library's, with zero damping for RPBE and Becke–Johnson damping for HSE06. The free adsorbate is in a box, at Γ, relaxed from a conformer that the learned potential OrbMol chose. The DFT code's cutoffs are the middle of a smooth edge, and its single points have its search for lower electronic states. The slab's runs have no spin, and that with the adsorbate was tested for a magnetic state.", "slab": "The slab was cut from the bulk crystal, with 2 layers of five planes, of which the lowest is held. Its back is bare and relaxed. Its cell has 54 O and 36 La, and one adsorbate on one side, which is 0.83 per nm².", "search": "The learned potential PET-MAD with D3 and another learned potential proposed poses from 240 starts and 48 further moves. DFT took a few steps in 10 trials, and went on to relax 4. The search was for the whole molecule, and didn't look for its reactions, whose products may lie much lower. Starts were put in contact, so a barrier may lie between the gas and a structure here.", "known_errors": "Against 25 measured energies of small molecules on bare MgO, TiO₂ and ZnO, r²SCAN+rVV10 passed our check. It missed them by 0.12 eV on average (20% of their mean), always binding too strongly, and changes between like cases by 0.08 eV (23%). The other methods' errors in the energies were 9% in rev-vdW-DF2, 17% in RPBE-D3, 24% in HSE06-D3 and 19% in ωB97M-V. In 76 adsorptions of molecules on silicon and, less often, its oxide and nitride, mostly weak ones, the mean differences from our values corrected to CCSD(T) were 8% (0.05 eV) for r²SCAN+rVV10, 10% for rev-vdW-DF2, 12% for ωB97M-V, 15% for RPBE-D3 and 17% for HSE06-D3. In 70 random cases, two searches that were at least as thorough as this one differed by over 0.05 eV in five (by up to 1.2 eV, or about 50%), and in a sixth only one of them found a minimum with the molecule whole. So a lower structure is missed in a few per cent or more. In 25 cases, 1.3 to 2 times the area moved the energy by 0.02 eV on average (1%), and 0.19 at most. In 27 cases on nine crystalline faces, a slab half as thick again moved it by 0.01 eV on average (1%) and 0.08 at most, but on rutile TiO₂(110) the thickness moved it by up to 0.3 eV (12%).", "adsorption_energy_eV": {"r²SCAN+rVV10": -0.89, "rev-vdW-DF2": -0.79, "RPBE-D3": -0.73, "HSE06-D3": -0.99, "ωB97M-V": -0.88}, "agreement": "The 5 functionals agree on the sign. They span 0.26 eV, or 29% of r²SCAN+rVV10's value.", "log10_of_the_desorption_rate_per_s": {"about": "Only an estimate, which takes the binding energy for the barrier. Its prefactor of 1e16 per second is assumed, and could be off by two or three powers of ten. Each 0.1 eV of error in the energy is about another, and r²SCAN+rVV10 mostly binds too strongly, so the true rate is probably higher, and may lie outside the range. A reaction may come first.", "150 °C": {"r²SCAN+rVV10": 5, "range_over_the_functionals": [4, 7]}, "300 °C": {"r²SCAN+rVV10": 8, "range_over_the_functionals": [7, 10]}}, "in_r²SCAN+rVV10": {"geometry": {"about": "A bond here is a distance within 0.4 Å of the sum of two covalent radii, or 0.3 Å with H.", "binding": "Its O is bonded to 1 La of the surface; 1 of its H is bonded to 1 La of the surface. It donates 1 hydrogen bond.", "bonds_to_the_surface": {"adsorbate O (which had bonds to 1 C and 1 H) to surface La (which had bonds to 6 O)": {"ang": [2.66], "bond_index_ICOBI": [0.26]}, "adsorbate H (which had bonds to 1 O) to surface La (which had bonds to 6 O)": {"ang": [2.59], "bond_index_ICOBI": [0.02]}}, "hydrogen_bonds_ang": [{"adsorbate O–H···O": 1.66}], "height_of_its_lowest_O_over_the_outermost_O_ang": 2.02, "its_most_changed_bonds_free_and_adsorbed_ang": {"O–H": [[0.961, 1.001]]}, "angles_free_and_adsorbed_deg": {"at its bonded O": [[108.0], [107.9]]}, "largest_move_in_the_slab_but_for_H_ang": {"O": 0.11}, "shortest_distance_to_its_periodic_images_ang": 8.18}, "parts_of_the_energy_eV": {"straining_the_slab": 0.09, "straining_the_adsorbate": 0.04, "joining_the_two_in_those_shapes": -1.02}, "rVV10's_term_within_the_whole_eV": -0.25, "bader_charges_e": {"net_on_the_adsorbate's_atoms": -0.04, "at_its_closest_bonds_before_and_after": {"adsorbate O (which had bonds to 1 C and 1 H)": [-1.11, -1.2], "adsorbate H (which had bonds to 1 O)": [0.55, 0.61], "surface La (which had bonds to 6 O)": [2.09, 2.1]}}, "dipole_of_the_free_adsorbate_debye": 1.6, "shift_of_the_vacuum_level_on_adsorption_eV": -0.05, "structure": {"about": "In Å, from the slab's nearest atom, with z along the outward normal.", "cell_ang": [[11.786, 0.0, 0.0], [-5.893, 10.207, 0.0], [0.0, 0.0, 31.0]], "adsorbate": ["C -0.28 -1.47 3.64", "C 0.72 -2.04 2.65", "C 1.80 -2.87 3.32", "O 1.37 -0.98 1.94", "H 0.23 -0.83 4.37", "H -1.03 -0.85 3.13", "H -0.80 -2.26 4.17", "H 0.17 -2.67 1.93", "H 2.48 -3.26 2.56", "H 2.36 -2.25 4.02", "H 1.36 -3.71 3.86", "H 0.67 -0.47 1.44"], "nearest_atoms_of_the_slab": ["O 0.00 0.00 0.00", "La 2.06 -1.20 -0.62", "O 2.04 -3.48 -0.13", "O -1.89 -3.44 -0.07", "La 0.06 -4.59 -0.69", "La -1.91 -1.18 -0.70", "La 0.07 2.24 -0.69", "O 4.03 -0.04 -0.15", "La 4.02 -4.59 -0.70", "O 0.06 -2.28 -2.17"]}}, "orbital_levels_from_the_vacuum_eV": {"about": "A thin slab's edges differ from a thick crystal's, and may be those of either face. An empty level within 1.2 eV of the vacuum is left out.", "r²SCAN+rVV10": {"clean_slab_over_the_whole_zone": {"highest_filled": -5.74, "lowest_empty": -1.34}, "free_adsorbate": {"highest_filled": -6.49}, "clean_slab_on_the_mesh": {"highest_filled": -5.81, "lowest_empty": -1.34}, "with_the_adsorbate_on_the_mesh": {"highest_filled": -5.75, "lowest_empty": -1.29, "shares_of_those_on_the_adsorbate": [0.0, 0.0]}}, "HSE06": {"clean_slab_over_the_whole_zone": {"highest_filled": -6.36}, "free_adsorbate": {"highest_filled": -7.42}, "clean_slab_on_the_mesh": {"highest_filled": -6.44}, "with_the_adsorbate_on_the_mesh": {"highest_filled": -6.4, "shares_of_those_on_the_adsorbate": [0.0]}}}, "runs_below": "They are those on the slab with its adsorbate, and any that ran out of memory. The references' had like inputs, and are left out with their warnings. The first steps were stopped after six on purpose, which the DFT code can call a failure.", "run_times": ["relaxations with a learned potential, and not DFT (102 atoms): 34 s on one shared H100.", "search for poses with the learned potential PET-MAD-S 1.6.0 and D3 (102 atoms): 1,059 s on 16 vCPUs (AMD EPYC).", "r²SCAN+rVV10 first steps from several poses in the DFT code, 3 runs (102 atoms): 213 to 1,132 s each on 8 vCPUs (AMD EPYC, Intel Xeon).", "r²SCAN+rVV10 relaxation, 4 runs (102 atoms): 232 to 459 s each on 8 vCPUs (AMD EPYC, Intel Xeon).", "r²SCAN+rVV10 single point, 2 runs (102 atoms): 220 to 485 s each on 8 vCPUs (Intel Xeon).", "rev-vdW-DF2 and RPBE single points (102 atoms): 211 s on 8 vCPUs (Intel Xeon).", "HSE06 single point (102 atoms): 524 s on 8 vCPUs (Intel Xeon).", "run in the DFT code that needed more memory: 1,119 s on 8 vCPUs (Intel Xeon).", "ωB97M-V single point (102 atoms): 1,159 s on 16 vCPUs (Intel Xeon)."]}